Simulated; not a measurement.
{"formula": "TlSc(SeO4)2", "space_group": "C2/m", "property": "spin–orbit splittings at the band edges", "method": {"name": "r²SCAN with spin–orbit coupling", "program": "dft", "known_error": "In our tests on 11 semiconductors with no atom heavier than tellurium, r²SCAN's split-off energies were typically 5% under the measured ones (in Carrier and Wei, arXiv:cond-mat/0403409), while its gaps are usually too narrow, and its spin splittings have had only one test against measurement (Sakano et al., arXiv:1205.3005)."}, "notes": ["The bands, and so the gap, were made self-consistent with spin–orbit coupling, with no atom moved.", "The crystal has an inversion, which with time reversal keeps every level twofold, so no band's spins are split.", "Coordinates of k are in the reciprocal axes of the conventional cell.", "The remaining notes are on the crystal's structure and ground state.", "The gap in r²SCAN is typically 20 to 30% too narrow, by our tests."], "values": {"r²SCAN_gap_without_the_coupling_eV": 4.05, "r²SCAN_gap_with_the_coupling_eV": 4.04, "valence_top_at": "zone-boundary point k = (0.5, 0.5, −0.5)", "conduction_bottom_at": "zone-boundary point k = (1, 0, −0.5)", "valence_spin_splitting_meV": 0, "valence_spin_splitting_coefficient_α_eV_Å": 0, "conduction_spin_splitting_meV": 0, "conduction_spin_splitting_coefficient_α_eV_Å": 0}, "structure": {"cell": {"a": 8.709, "b": 5.572, "c": 8.301, "beta": 94.68}, "sites": [["Tl", "2a", 0, 0, 0], ["Sc", "2c", 0, 0, 0.5], ["Se", "4i", 0.3717, 0, 0.7049], ["O", "4i", 0.2346, 0, 0.5566], ["O", "4i", 0.3119, 0, 0.8841], ["O", "8j", 0.0195, 0.2607, 0.3188]], "relaxed_in": "r²SCAN", "starting_structure": "a calculated one from the Alexandria database"}, "ground_state": {"method": "r²SCAN", "program": "dft", "energy_above_hull_meV_per_atom": 0, "magnetic_order": "none"}, "notes_on_the_results": {"notes": ["Without the coupling, neither edge is a threefold level that lies clear of the other bands, so no split-off energy is given."]}, "run_times": {"this_property": ["r²SCAN+SOC single point with band energies (12 atoms, 48 k-points, with a search for the band edges over many further k-points): 22 s on 16 vCPUs (Intel Xeon)."]}}